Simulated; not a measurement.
{"formula": "TeO2", "space_group": "Fdd2", "property": "piezoelectric response", "method": {"name": "r²SCAN, from the Berry phases and stresses of strained cells, the Born charges and the vibrations at Γ, at 0 K", "program": "dft", "known_error": "In our tests of r²SCAN on three crystals like wurtzite, d₃₃ was 2 to 20% from the measured one, and a soft crystal's coefficients, or those whose electrons' and atoms' parts largely cancel, can be much further off."}, "notes": ["The coefficients are the independent ones of one domain, in Voigt's notation, with x along a and y in the plane of a and b. e is for a held strain, and d for a free crystal.", "The values leave out spin–orbit coupling.", "The remaining notes are on the crystal's structure and ground state.", "The gap in r²SCAN is typically 20 to 30% too narrow, by our tests."], "caution": "Some of these results are doubtful; see the notes after them.", "values": {"largest_longitudinal_e_C_per_m2": 1.69, "largest_longitudinal_d_pC_per_N": null, "largest_shear_d_pC_per_N": null, "size_of_hydrostatic_d_pC_per_N": 23.9, "largest_longitudinal_g_mV_m_per_N": 348, "largest_thickness_coupling_k2_percent": 35.8, "largest_shear_thickness_coupling_k2_percent": 68.5, "largest_clamped_film_e31f_C_per_m2": 2.33, "largest_harvesting_figure_GPa": 17.5, "e_C_per_m2": {"e15": -1.26, "e24": -1.64, "e31": -0.73, "e32": -0.59, "e33": -0.86}, "d_pC_per_N": null, "elastic_constants_GPa": {"C11": 48.7, "C12": 37.2, "C13": 23.7, "C22": 145, "C23": 16.1, "C33": 41.3, "C44": 5.0, "C55": 11.6, "C66": 108}}, "structure": {"cell": {"a": 8.207, "b": 10.389, "c": 4.496}, "sites": [["Te", "8a", 0, 0, 0], ["O", "16b", 0.1015, 0.1879, 0.9641]], "relaxed_in": "r²SCAN", "starting_structure": "a calculated one from the Alexandria database"}, "ground_state": {"method": "r²SCAN", "program": "dft", "energy_above_hull_meV_per_atom": 15, "magnetic_order": "none"}, "notes_on_the_results": {"notes": ["Strain coefficients, for a free crystal, as calculated but too unsure to count: d₁₅ = −108, d₂₄ = −324, d₃₁ = −6.2, d₃₂ = −0.6 and d₃₃ = −17.1 pC/N.", "The longitudinal e is largest in size along (x, y, z) = (0.00, 0.75, 0.66), at −1.69 C/m². Of that, +0.48 comes from the electrons with the atoms held, and −2.17 from the atoms' shifts, to which the vibration at 270 cm⁻¹ (83% O and 17% Te, by kinetic energy) gives −1.37.", "A plate's most nearly longitudinal thickness vibration has a coupling k² of up to 35.8%, with the plate's normal along (x, y, z) = (0.00, 0.38, 0.92). Along it, the static permittivity with the cell held is 8.0, and the stiffness against stretching is 40 GPa. A shear thickness vibration's k² is up to 68.5%, with the normal along b. Its motion is along (x, y, z) = (0.00, 0.00, 1.00), with an e of 1.64 C/m² in size and a stiffness at zero field of 5.0 GPa. The static permittivity along that normal is 27.6.", "In a film that its substrate holds in the plane, the transverse coefficient e₃₁,f, which is the charge on its faces for a stretch in the plane, is up to 2.33 C/m² in size, with the film's normal along (x, y, z) = (0.00, 0.92, 0.38). With that normal, e₃₁,f is +2.33 C/m² for a stretch along (x, y, z) = (0.00, −0.38, 0.92), against +0.98 for one across that. Of the +2.33, −0.95 comes from the electrons with the atoms held, and +3.28 from the atoms' shifts, to which the vibration at 270 cm⁻¹ (83% O and 17% Te, by kinetic energy) gives +2.78. The harvesting figure e₃₁,f²/ε is up to 17.5 GPa, with the normal along (x, y, z) = (0.00, 0.55, 0.84), where e₃₁,f is 1.63 C/m² in size and the film's relative permittivity is 17.1.", "The strain coefficients d are too unsure to count one by one, since together they would change by more than a quarter with C₁₁, C₂₂, … C₆₆ each 1 GPa stiffer and the vibrations stiffer by their likely error. Most of that change comes from the elastic constants. So stiffened, the largest longitudinal d would be 92.9 pC/N and the largest shear coefficient would be 232 pC/N. A plate's largest voltage coefficient g is less sensitive, and is 348 mV m/N in size, with the field along (x, y, z) = (0.00, 0.39, 0.92). The hydrostatic coefficient, which is the polarisation that an equal pressure on all sides gives, is less sensitive, and is 23.9 pC/N in size. For a field along the polar axis, in whichever sense gives the larger result, the least of the three principal strain coefficients is 0.6 pC/N. That is no further from zero than its error of 0.8 pC/N, so its sign isn't settled.", "Those oversensitive figures came out as follows: the largest longitudinal d 128.5 pC/N and the largest shear coefficient 324.4 pC/N.", "The remaining notes are on the crystal's structure and ground state.", "The crystal lies 15 meV per atom above another structure of this formula, a measured one (COD 1520934) in space group P2_12_12_1.", "Another structure of this formula, a measured one (COD 1530871) in space group P4_32_12, lies 14 meV per atom below the crystal."]}, "run_times": {"this_property": ["r²SCAN DFPT Γ-point phonons, permittivity and Born charges with their ground state (6 atoms, 5×5×5 k-mesh, further k-points of its own for the field's response): 11 s on 16 vCPUs (AMD EPYC).", "r²SCAN single point with Berry-phase polarisation, 7 runs (6 atoms, 6×6×6 k-mesh): 14 to 19 s each on 4 vCPUs (AMD EPYC), summing to 2.0 min.", "Together these used 11 vCPU-minutes."]}}